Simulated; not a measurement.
{"fragment": "SiCl3N(CH3)2", "formula": "SiC2H6NCl3", "face": "ZrSi₂(021)", "about": "Part of a network of reactions for the thermal atomic layer deposition of ZrSi2 on itself. The slab was cut from the crystal at rev-vdW-DF2's lattice (a = 3.698, b = 14.789, c = 3.674 Å), and is 8.9 Å thick, with its lowest 56% of atoms held and Si outermost. In rev-vdW-DF2 it had the lowest surface energy, by only 2.8%, of 36 endings of 9 low-index faces that aren't polar, each in its smallest cell, at chemical potentials midway between those of the film's equilibria with its two neighbouring solids. In rev-vdW-DF2's tests of this slab with Cl, CO and an adatom, a finer k-mesh than the energies' moved an energy of adsorption by up to 0.02 eV (1.3%), a wider cell (where the site was the same) by 0.03 eV (2.3%), and more held layers by 0.10 eV (7.1%), where the percentages are of those energies' mean size. By rev-vdW-DF2's static energies this ending would take up more Si even at the film's Si-poor limit, so a lone fragment here binds to a face that would probably be partly covered.", "method": "Plane-wave PAW DFT. rev-vdW-DF2 made the structures and vibrations, from starts that learned potentials proposed, and r²SCAN+rVV10, optB88-vdW and RPBE are single points on those structures. optB88-vdW is close kin to rev-vdW-DF2, so their agreement shows little, and RPBE has no dispersion, so it binds large fragments too weakly. A star marks what is adsorbed. Each fragment is alone in its cell on a clean face, where a film that grows is crowded and rough. Energies are electronic, with no zero-point energy unless they say so. The slab is Zr18Si36, with its lowest 30 atoms held, in a cell of 0.92 nm² by 27.5 Å, with a dipole correction. Its k-mesh is 2×2 shifted for structures and 3×3 for energies, which are extrapolated from a Gaussian smearing of 0.2 eV. Each energy had a search for lower electronic states. rev-vdW-DF2's also tested for a magnet, and the other methods have spin only where it found one. Free molecules and solids were relaxed in rev-vdW-DF2 too, in cells and meshes of their own, and each method has one cutoff for them and the slab. Atoms count as bonded within 1.22 times the sum of their covalent radii plus 0.1 Å, and hollows of different stacking aren't told apart. Wavenumbers are with the slab held still, so by the reduced mass the stretch of a bond to one of its atoms is too low, by up to about half where that atom is much the lighter.", "search": "The learned potential PET-MAD relaxed 112 starts, which were made by bringing the free molecule down onto the face, so a form that lies behind a barrier isn't among them. It then tried 96 changes to the lowest. Another learned potential relaxed 144 more starts. DFT relaxed 5 of the proposed structures.", "known_errors": ["Against 9 binding energies of H, O and small molecules on Ru, Rh and Ir, derived from measurements, the mean absolute error was 0.33 eV (29% of the mean size) in rev-vdW-DF2, 0.49 (43%) in r²SCAN+rVV10, 0.33 (29%) in optB88-vdW and 0.29 (25%) in RPBE. In rev-vdW-DF2, all of them were too strong. RPBE's error is mostly that of NH₃ and two alkanes, which it binds too weakly or not at all. In rev-vdW-DF2, 7 differences between them of over 0.2 eV (0.61 on average) were 25% off, and 100% had the right sign. So rev-vdW-DF2 missed our pass mark (0.2 eV and 25%, with differences under 50% off and 85% right in sign). Trends between faces are barely tested. No measured case had a halogen, a precursor or a large ligand, or was on Mo or a compound.", "A random 75 early fragments were searched again, about three times as hard and from another seed. In rev-vdW-DF2 that found a state over 0.1 eV lower (3% of a mean formation energy) in 6 of them, by at most 0.8 eV. The larger ones among them had had about 50 to 65 starts on PET-MAD, where later ones have 112."], "adsorption_energy_eV": {"reaction": "SiCl3N(CH3)2(g) → SiCl3N(CH3)2*", "rev-vdW-DF2": -0.68, "r²SCAN+rVV10": -0.7, "optB88-vdW": -0.81, "RPBE": 0.33, "range": "1.14 eV, 181% of their mean size (0.13 eV without RPBE)", "signs": "differ, but only by RPBE's"}, "formation_energy_eV": {"reaction": "2 CH4(g) + NH3(g) + SiH4(g) + 3 HCl(g) → SiCl3N(CH3)2* + 6 H2(g)", "rev-vdW-DF2": -1.77, "r²SCAN+rVV10": -1.7, "optB88-vdW": -2.03, "RPBE": 0.14, "range": "2.17 eV, 154% of their mean size (0.33 eV without RPBE)", "signs": "differ, but only by RPBE's"}, "desorption": {"about": "Whole, by detailed balance with an ideal gas, assuming that every collision sticks with no barrier, on 15 sites a nm². It may react sooner. The adsorbate's atoms vibrate harmonically on a rigid slab, with imaginary modes and those under 50 cm⁻¹ raised to that, which understates the entropy of what is loosely bound.", "°C": [200, 300, 400], "rev-vdW-DF2_zero_point_change_on_adsorbing_eV": 0.02, "free_energy_of_adsorption_at_10_Pa_eV": {"rev-vdW-DF2": [0.67, 0.94, 1.21], "r²SCAN+rVV10": [0.66, 0.92, 1.19], "optB88-vdW": [0.54, 0.81, 1.07]}, "log10_rate_constant_per_s": {"rev-vdW-DF2": [10.9, 12.0, 12.7], "r²SCAN+rVV10": [10.8, 11.9, 12.6], "optB88-vdW": [9.5, 10.8, 11.7], "range": [1.4, 1.2, 1.0]}, "unbound_at_this_structure_or_too_weakly_bound_for_a_rate_in": ["RPBE"]}, "in_rev-vdW-DF2": {"bonded": "no bond to the slab", "bonds_to_the_slab_Å": "none, and the nearest contact is 2.84 Å", "own_bonds_Å": {"C1–N5": 1.47, "N5–C6": 1.47, "N5–Si10": 1.72, "Si10–Cl11": 2.05, "Si10–Cl12": 2.05, "Si10–Cl13": 2.06}, "bader_charge_e": -0.03, "bader_charges_e": {"C1": 0.31, "N5": -1.45, "C6": 0.31, "Si10": 2.92, "Cl11": -0.75, "Cl12": -0.75, "Cl13": -0.73}, "work_function_eV": {"clean": 4.95, "with_it": 4.49}, "largest_move_of_a_slab_atom_Å": 0.03, "wavenumbers_cm-1": "15 18 37 39 48 48 119 132 143 171 181 210 219 233 318 326 359 440 568 586 684 957 1042 1072 1121 1128 1253 1390 1416 1419 1434 1439 1458 2889 2892 2938 2942 3029 3030", "poses_and_their_eV_above_it_on_the_structures_mesh": [["no bond to the slab", 0.0], ["no bond to the slab", 0.09]], "structure_Å": "C1 0.00 0.00 2.98; H2 0.42 -0.23 3.98; H3 -0.01 1.09 2.84; H4 0.66 -0.45 2.22; N5 -1.35 -0.56 2.83; C6 -1.35 -2.02 2.98; H7 -0.68 -2.46 2.22; H8 -0.98 -2.32 3.98; H9 -2.36 -2.42 2.83; Si10 -2.69 0.34 3.43; Cl11 -2.56 2.27 2.77; Cl12 -4.43 -0.51 2.76; Cl13 -2.76 0.38 5.48"}, "run_times": ["a search for a fragment's poses with the learned potential PET-MAD (67 atoms): 484 s on 16 vCPUs (AMD EPYC).", "relaxations with a learned potential, and not DFT (67 atoms): 26 s on one shared H100.", "rev-vdW-DF2 relaxation of a slab, 6 runs (54 to 67 atoms): 18 to 261 s each on 16 vCPUs (AMD EPYC, Intel Xeon).", "rev-vdW-DF2 single point on a slab, with a search for lower electronic states, 3 runs (54 to 67 atoms): 10 to 517 s each on 16 vCPUs (AMD EPYC, Intel Xeon).", "r²SCAN+rVV10 single point on a slab, with a search for lower electronic states, 2 runs (54 to 67 atoms): 156 to 227 s each on 16 vCPUs (Intel Xeon).", "optB88-vdW single point on a slab, with a search for lower electronic states, 2 runs (54 to 67 atoms): 75 to 84 s each on 16 vCPUs (Intel Xeon).", "RPBE single point on a slab, with a search for lower electronic states, 2 runs (54 to 67 atoms): 32 to 42 s each on 16 vCPUs (AMD EPYC, Intel Xeon).", "rev-vdW-DF2 force constants of an adsorbate by finite differences in the DFT code, 3 runs (67 atoms): 197 to 678 s each on 16 vCPUs (AMD EPYC, Intel Xeon)."]}